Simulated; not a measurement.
{"formula": "SnGeS3", "space_group": "P2_1/c", "property": "electronic permittivity and Born charges", "method": {"name": "HSE06 perturbation theory, with the ions held, on the structure from r²SCAN+rVV10", "program": "dft", "known_error": "In our tests of HSE06 on 19 crystals without moments, the electronic permittivity was typically 2% from the measured one, and at worst 35% too low."}, "notes": ["Those differ slightly, which adds to the error of any difference between the runs, and can by itself fail a check.", "The structure's stability wasn't tested in HSE06.", "The values leave out spin–orbit coupling.", "The remaining notes are on the crystal's structure and ground state.", "The gap in r²SCAN+rVV10 is typically 20 to 30% too narrow, by our tests."], "caution": "Some of these results are doubtful; see the notes after them.", "values": {"electronic_permittivity": null, "refractive_index": null, "principal_refractive_indices": null, "birefringence": null, "reflectance_below_the_gap": null, "electronic_polarisability_Å3_per_formula_unit": null, "electronic_permittivity_tensor": null, "born_charges_e": null}, "structure": {"cell": {"a": 7.312, "b": 10.14, "c": 6.849, "beta": 105.2}, "sites": [["Sn", "4e", 0.1234, 0.0802, 0.2743], ["Ge", "4e", 0.3177, 0.7093, 0.4966], ["S", "4e", 0.0529, 0.6769, 0.9196], ["S", "4e", 0.2225, 0.5054, 0.415], ["S", "4e", 0.4907, 0.2159, 0.6873]], "relaxed_in": "r²SCAN+rVV10", "starting_structure": "a measured one from the Crystallography Open Database"}, "ground_state": {"method": "r²SCAN+rVV10", "program": "dft", "energy_above_hull_meV_per_atom": 0, "magnetic_order": "none"}, "notes_on_the_results": {"notes": ["The numbers that follow are only as calculated, and are too unsure to count as results. The response to a field didn't converge with the k-points of our usual mesh, and a run on a finer one gave no result.", "Electronic permittivity ε∞, with the ions held: 6.80 along b, and from 5.79 to 6.73 in the plane of a and c, with a mean of 6.44. Well below the gap and above the vibrations, the mean gives a refractive index of 2.537, and the birefringence is 0.201. Light that passes straight through the layers has indices of 2.593 and 2.607, which differ by 0.014.", "Born charges in e, as means over directions: Sn +3.49 (principal values +2.46, +3.72 and +4.30), Ge +2.80 (principal values +2.42, +2.91 and +3.07), S1 −2.47 (principal values −3.81, −2.12 and −1.49), S2 −2.09 (principal values −2.78, −2.08 and −1.42), S3 −1.72 (principal values −2.73, −1.68 and −0.75).", "The remaining notes are on the crystal's structure and ground state.", "Learned potentials relaxed some other structures of this formula and put them higher, and DFT didn't calculate them, so one may still be lower."]}, "run_times": {"this_property": ["HSE06 single point (20 atoms, 8 k-points): 17 s on 16 vCPUs (AMD EPYC).", "HSE06 DFPT permittivity and Born charges with their ground state (20 atoms, 8 k-points): 15 min on 16 vCPUs (AMD EPYC).", "r²SCAN DFPT permittivity and Born charges with their ground state (20 atoms, 8 k-points): 88 s on 16 vCPUs (AMD EPYC).", "r²SCAN DFPT permittivity and Born charges with their ground state (20 atoms, 32 k-points, further k-points of its own for the field's response): 51 s on 16 vCPUs (AMD EPYC).", "HSE06 DFPT permittivity and Born charges with their ground state, unfinished (20 atoms, 40 k-points): 10 h on 32 vCPUs (AMD EPYC).", "Together these used 325 vCPU-hours."]}}